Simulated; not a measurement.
{"formula": "CsTiF4", "space_group": "P4/nmm", "property": "orbital make-up of the electronic states", "method": {"name": "r²SCAN+U (U = 1.4 eV on Ti), with Löwdin's projections of the states", "program": "our DFT code", "known_error": "In our tests on eleven compounds of Cr to Ni, VASP's U, which acts on other orbitals than our DFT code's, gave the d states 1 to 9 points more of the valence edge, in one made the lowest empty state another band's, and moved the d states' centre up by up to 0.4 eV and the anion's p down by up to 0.6 in the five where those were compared, while another choice of orbitals often changes a share by 10 to 60% of itself."}, "notes": ["Our DFT code projects the states on free atoms' orbitals, made orthogonal by Löwdin's method, and our own script averages over energy, so counts and shares are approximate.", "A shell's centre is the mean energy of the middle 80% of its filled states, over all its element's atoms, and its marks are the means around their 10% and 90% points. Its count includes its share of the bonds, so a formally empty shell has one too.", "What a shell has below the lowest energy that is counted, as in the 2s bands of N, O and F, is left out, so its count can be short.", "Energies are from the valence-band top, and states are counted down to −12 eV, or −17 for Cs 5p. A shell may have gaps between its marks, so its centre is a mean and needn't be a level. Weight in a distant band can pull a mark far out, and the centre too.", "The U lowers the filled states of the shell that it acts on and raises the empty ones, so these figures depend on its size.", "The shares of the highest filled and the lowest empty state are means over any states that are degenerate with them. Those within 0.3 eV can differ, since a flatter band nearby can outweigh that state.", "The rest of the states lies in shells that aren't named, such as most elements' outer s, or in no orbital, as between the atoms. Most metals' empty p shells aren't projected on, so their neighbours' counts and shares take in part of that weight.", "The empty d shell of Cs isn't projected on, so the other atoms' shares take in part of that weight.", "These states are calculated without spin–orbit coupling, which would split Cs 5p.", "The remaining notes are on the crystal's structure and ground state.", "In our tests on five chlorides and bromides, the gap in r²SCAN with a U was up to 1.5 eV too narrow. We have tested no fluoride, whose gap may be several eV too narrow.", "r²SCAN+U can choose the wrong magnetic order, or give one to a crystal that really has none.", "A U can give moments to a compound with one d electron that really has none, as it does the metal SrVO₃, and VO₂, whose ions really pair."], "caution": "The crystal's structure or ground state is in some doubt; see the notes after the results.", "values": {"filled_shells": {"Cs 5p": {"electrons_per_atom": 6.0, "centre_eV": -8.44, "lower_mark_eV": -8.9, "upper_mark_eV": -7.0}, "Ti 3d": {"electrons_per_atom": 2.0, "centre_eV": -3.49, "lower_mark_eV": -6.9, "upper_mark_eV": 0.0}, "F 2p": {"electrons_per_atom": 5.7, "centre_eV": -5.49, "lower_mark_eV": -6.8, "upper_mark_eV": -4.6}}, "shares_within_0.3_eV_of_the_valence_band_top_percent": {"Ti 3d": 87, "F 2p": 12, "the rest": 1}, "shares_within_0.3_eV_of_the_conduction_band_bottom_percent": {"Ti 3d": 89, "F 2p": 9, "the rest": 2}, "shares_of_the_highest_filled_state_percent": {"Ti 3d": 85, "F 2p": 14, "the rest": 1}, "shares_of_the_lowest_empty_state_percent": {"Ti 3d": 90, "F 2p": 8, "the rest": 2}}, "structure": {"origin_choice": 2, "cell": {"a": 7.994, "c": 6.478}, "sites": [["Cs", "2a", 0.75, 0.25, 0], ["Cs", "2c", 0.25, 0.25, 0.0618], ["Ti", "4e", 0, 0, 0.5], ["F", "8i", 0.25, 0.5047, 0.4389], ["F", "8j", 0.0369, 0.0369, 0.7848]], "relaxed_in": "r²SCAN+U (U = 1.4 eV on Ti)", "starting_structure": "a measured one from the Crystallography Open Database"}, "ground_state": {"method": "r²SCAN+U", "program": "our DFT code", "energy_above_hull_meV_per_atom": 0, "magnetic_order": "antiferromagnetic"}, "notes_on_the_results": {"notes": ["The highest energy at which Cs 5p holds most of the states is −7.85 eV, and the next band begins 0.30 eV above that.", "The remaining notes are on the crystal's structure and ground state.", "The electrons with a U may settle in several states, and this is the lowest that a search found in this cell."]}, "run_times": {"this_property": ["Our DFT code, r²SCAN+U single point with density of states (24 atoms, 4×4×4 k-mesh, 441-point k-mesh for the density of states, spin-polarised): 84 s on 16 vCPUs (AMD EPYC)."]}}